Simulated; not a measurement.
{"formula": "Hg(OH)F", "space_group": "P2_12_12_1", "property": "surface energy and band edges", "of": {"face": "(0 1 0)", "termination": "OF, with Hg2H2 at 0.61 Å beneath it as cut"}, "method": {"name": "r²SCAN on a slab, with HSE06 for the band edges that are marked so", "program": "dft", "known_error": "In our tests on ten faces, ionisation energies were on average 0.4 eV off in HSE06 and 0.8 in r²SCAN, and up to 1.1 and 1.7 too low (MgO), and seven faces' affinities 0.3 and 0.4 eV off on average, and up to 0.9 and 1.2; the surface energy is untested."}, "notes": ["The cut breaks 5.8 Hg–F (2.50 Å) bonds per nm², besides 5.8 Hg–O (2.76 Å) contacts, for the two new faces together.", "The slab is bare and stoichiometric. A learned potential (PET-OMat) chose its cut and starting positions, from which r²SCAN relaxed it, with its middle held. A reconstruction may have been missed.", "The values leave out spin–orbit coupling.", "The remaining notes are on the crystal's structure and ground state.", "The gap in r²SCAN is typically 20 to 30% too narrow, by our tests."], "structure": {"cell": {"a": 4.945, "b": 5.969, "c": 6.921}, "sites": [["Hg", "4a", 0.2463, 0.0039, 0.1386], ["O", "4a", 0.0361, 0.9023, 0.3891], ["H", "4a", 0.1397, 0.4893, 0.1081], ["F", "4a", 0.0957, 0.392, 0.6109]], "relaxed_in": "r²SCAN", "starting_structure": "a measured one from the Crystallography Open Database", "slab": {"atoms": 48, "thickness_A": 17.9, "surface_cell": {"a": 4.95, "b": 6.92, "gamma": 90.0}}}, "values": {"surface_energy_J_per_m2": 0.22, "ionisation_energy_eV": 6.97, "electron_affinity_eV": 5.25, "ionisation_energy_hse06_eV": 7.67, "electron_affinity_hse06_eV": 4.83, "gap_at_face_eV": 1.72, "tensile_surface_stress_averaged_over_directions_N_per_m": 0.1, "outer_atoms_move_out_from_slab_middle_A": {"O": -0.02, "F": -0.17}}, "ground_state": {"method": "r²SCAN", "program": "dft", "energy_above_hull_meV_per_atom": 0, "magnetic_order": "none"}, "run_times": {"this_property": ["The learned potential PET-OMat, first guess at the structure, which DFT may not use (16 atoms): 11 s on 4 vCPUs (AMD EPYC).", "The learned potential PET-OMat, screening and relaxations of candidate slabs, 3 runs (at most 128 atoms): from 2.1 min (1 face) to 11 min (13 faces) on 16 vCPUs, summing to 15 min.", "r²SCAN relaxation in a fixed cell, 10 runs (cell with vacuum): from 26 s (32 atoms, 12 k-points, 9 steps) to 64 s (80 atoms, 9 k-points, 9 steps) on 16 vCPUs, summing to 7.6 min.", "r²SCAN single point, 9 runs: from 8 s (16 atoms, 75 k-points) to 50 s (48 atoms, 6 k-points, cell with vacuum) on 4 vCPUs (Intel Xeon), summing to 3.4 min.", "r²SCAN single point, 9 runs (cell with vacuum): from 11 s (32 atoms, 20 k-points) to 47 s (80 atoms, 12 k-points) on 16 vCPUs, summing to 4.1 min.", "r²SCAN single point with band energies, 5 runs (cell with vacuum): from 36 s (48 atoms, 20 k-points, bands at 28 k-points) to 2.0 min (80 atoms, 12 k-points, bands at 22 k-points) on 16 vCPUs (Intel Xeon), summing to 6.5 min.", "r²SCAN single point with band energies, 2 runs (16 atoms, 54 k-points, bands at 1 k-point): 12 s each on 4 vCPUs (Intel Xeon).", "HSE06 single point with band energies (16 atoms, 54 k-points, bands at 3 k-points): 21 s on 16 vCPUs (Intel Xeon).", "HSE06 single point, 5 runs (cell with vacuum): from 33 s (32 atoms, 9 k-points) to 1.9 min (48 atoms, 6 k-points) on 16 vCPUs (Intel Xeon), summing to 5.7 min.", "Together these used 11 vCPU-hours.", "These runs were for 5 cuts of its faces together."]}}